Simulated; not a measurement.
{"formula": "CsBr", "space_group": "Pm-3m", "property": "the electronic and static permittivities, Born charges and optical vibrations at Γ", "method": {"name": "the dielectric response, starting from the crystal as relaxed in revPBE", "program": "our DFT code", "run_in": "revPBE", "as_run": ["Our DFT code calculated the response to a field and the vibrations at Γ by perturbation theory in revPBE, for the relaxed crystal."], "by_quantity": ["birefringence: revPBE, of the electrons alone, at long wavelengths; in size", "refractive index: revPBE, of the electrons alone, at long wavelengths"], "in_general": "Perturbation theory gives the electronic permittivity and, except in most magnets, the Born charges. Where it can't take the ground state's functional, another stands in. Harmonic vibrations give the ions' part. Against measurements, r²SCAN's electronic permittivity was typically 5% off (HSE06's 2%), at worst 31% high or 66% low, and the top frequency 3%. Across 120 crystals, r²SCAN's static permittivity was typically 4% off below 20, and 21% above. Our DFT code gives the electrons' response and force constants. A repeat uses VASP. Our own scripts take slopes where runs give only forces or Berry phases, impose symmetry and sum rules, find the modes, and apply Gonze and Lee's formulas."}, "notes": ["Our DFT code calculated the response to a field and the vibrations at Γ by perturbation theory in revPBE, for the relaxed crystal."], "structure": {"cell": {"a": 4.538}, "sites": [["Cs", "1a", 0, 0, 0], ["Br", "1b", 0.5, 0.5, 0.5]], "relaxed_in": "revPBE", "starting_structure": "a measured one from the Crystallography Open Database"}, "values": {"electronic_permittivity": 2.71, "static_permittivity": 14.7, "refractive_index": 1.645, "birefringence": 0, "lowest_optical_vibration_at_Γ_in_cm⁻¹": 39, "highest_vibration_at_Γ_without_the_longitudinal_shift_in_cm⁻¹": 39, "highest_vibration_at_Γ_with_the_longitudinal_shift_in_cm⁻¹": 91}, "notes_on_the_results": {"notes": ["Electronic permittivity ε∞, with the ions held: 2.71. Well below the gap and above the vibrations, the mean gives a refractive index of 1.645.", "Born charges in e, as means over directions: Cs +1.32, Br −1.32.", "Static permittivity, with the ions free and the cell held: 14.7. The ions' part comes from the vibration at 39 cm⁻¹, whose kinetic energy is 62% Br and 38% Cs.", "Optical vibrations at Γ, without the longitudinal shift, in cm⁻¹: 39* (×3). Those marked * are infrared-active. With the field that a long polar wave brings, the highest frequency in any direction is 91 cm⁻¹."]}, "run_times": {"this_calculation": ["Our DFT code, revPBE DFPT Γ-point phonons, permittivity and Born charges with their ground state (2 atoms, 5×5×5 k-mesh, 6×6×6 k-mesh for the field's response in a reduced basis): 8 s on 4 vCPUs (Intel Xeon)."]}}